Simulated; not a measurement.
{"formula": "Y5Zr4Co4", "space_group": "I4/m", "property": "magnetic moments under pressure", "method": {"name": "r²SCAN, from cells of slightly less and more volume with the shape and atoms relaxed, at 0 K", "program": "dft", "known_error": "In our tests of r²SCAN on three strongly magnetic metals, the net moment's fall with pressure was within 12% of the measured one in two of them, but three times too small in YFe₂, and in 29 crystals whose d ln m/d ln V was 1 or more, another meta-GGA found no magnetic order in half, and typically differed by a factor of two in the rest."}, "notes": ["The remaining notes are on the crystal's structure and ground state.", "r²SCAN puts the magnetic metals Cr, Fe and Co too low in energy beside many of their compounds, so one that has been made can seem unstable, most of all where that element is among its competing phases.", "r²SCAN can give a metal moments that are too large, or that the real one lacks, and can choose the wrong order."], "values": {"log_moment_slope_with_log_volume": 1.74, "hydrostatic_bulk_modulus_GPa": 71.3}, "structure": {"cell": {"a": 12.932, "c": 3.481}, "sites": [["Y", "2a", 0, 0, 0], ["Y", "8h", 0.2974, 0.3649, 0], ["Zr", "8h", 0.1311, 0.5648, 0], ["Co", "8h", 0.0417, 0.2209, 0]], "relaxed_in": "r²SCAN", "starting_structure": "a calculated one from the Alexandria database"}, "ground_state": {"method": "r²SCAN", "program": "dft", "energy_above_hull_meV_per_atom": 154, "magnetic_order": "ferromagnetic"}, "notes_on_the_results": {"notes": ["With 2% less and more volume (steps of 0.02 in ln V), and the shape and atoms relaxed, in the same magnetic order, the pressure changes by +1.47 and −1.38 GPa, which is a bulk modulus of 71.3 GPa. Each 1% of volume changes a by 0.33% and c by 0.34%.", "The integral of the spin density's size, which is 0.66 μB per atom, changes by −3.58% when squeezed and by +3.38% when stretched, so d ln m/d ln V is 1.74. The net moment changes by −0.061 and +0.061 μB per formula unit."]}, "run_times": {"this_property": ["r²SCAN relaxation in a fixed cell, 5 runs (13 atoms, 324 k-points, spin-polarised): from 24 s (3 steps) to 2.0 min (4 steps) on 16 vCPUs, summing to 6.0 min."]}}